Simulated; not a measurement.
{"formula": "LaAu3Si", "space_group": "I4mm", "property": "plasma frequency and Fermi velocity", "method": {"name": "r²SCAN", "program": "The DFT code and BoltzTraP2 26.3.1", "known_error": "In our tests on 28 metals, its plasma frequencies missed the measured ones by 13% in the median and were mostly too high, most of all in the magnets Fe and FeSn, at 1.7 and 2.6 times the measured."}, "notes": ["BoltzTraP2 interpolated the bands from 180 irreducible k-points. The sums over the Fermi surface are at 300 K, without spin–orbit coupling. The plasma frequency is Drude's, unscreened. All electrons are taken to have one mean free path λ, which isn't calculated. Correlations that make electrons heavier are left out."], "structure": {"cell": {"a": 4.522, "c": 10.258}, "sites": [["La", "2a", 0, 0, 0], ["Au", "2a", 0, 0, 0.4076], ["Au", "4b", 0, 0.5, 0.2385], ["Si", "2a", 0, 0, 0.6395]], "relaxed_in": "r²SCAN", "starting_structure": "a calculated one from the Alexandria database"}, "values": {"plasma_frequency_eV": 4.89, "rms_fermi_velocity_1e5_m_per_s": 6.22, "resistivity_times_mean_free_path_1e-16_ohm_m2": 13.7, "lowest_plasma_frequency_eV": 4.81, "highest_plasma_frequency_eV": 5.03, "resistivity_times_mean_free_path_along_best_axis_1e-16_ohm_m2": 13.3, "resistivity_times_mean_free_path_along_worst_axis_1e-16_ohm_m2": 14.4}, "ground_state": {"method": "r²SCAN", "program": "dft", "energy_above_hull_meV_per_atom": 2, "magnetic_order": "none"}, "notes_on_the_results": {"notes": ["The plasma frequency is 4.81 eV in the ab plane and 5.03 along c, with a root mean square of 4.89. On their own k-mesh, these sums have 0.50 states per eV and atom at the Fermi level.", "The resistivity times λ is 13.3 × 10⁻¹⁶ Ω m² in the ab plane and 14.4 along c, with a harmonic mean of 13.7."]}, "run_times": {"this_property": ["r²SCAN single point with band energies, 3 runs (5 atoms, 432 k-points): from 18 s (bands at 84 k-points) to 31 s (bands at 320 k-points) on 4 vCPUs (AMD EPYC), summing to 72 s.", "BoltzTraP2, band interpolation and Boltzmann transport, 2 runs (5 atoms, 4 bands): 6 s (84 irreducible k-points) and 7 s (180 irreducible k-points) on 4 vCPUs (AMD EPYC).", "Together these used 5.7 vCPU-minutes."]}}